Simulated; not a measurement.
{"formula": "RhCu2Au", "space_group": "P4/mmm", "property": "Mössbauer parameters", "of": {"nucleus": "197Au"}, "method": {"name": "r²SCAN", "program": "dft", "known_error": "Those of linear gold(I) were 11 to 38% too small, and those of square-planar gold(III) up to 1.9 mm/s off, most of all where the measured one is near zero. These runs use the DFT code's usual PAW data, as the ground state did."}, "notes": ["The hyperfine field rests on the calculated magnetic order, leaves out its orbital and dipolar parts, which can be as large, and isn't given as a value. It has hardly been tested at this nucleus, and may be several times off.", "Spin–orbit coupling is left out, which can move the gradients at and beside Au. In our tests it moved some heavy elements' by next to nothing, and Bi's in Bi₂Se₃ by over half.", "The gradients are those of the magnetic state, whose order, uneven filling of the orbitals or slight distortion can give a site a gradient or an asymmetry that the structure's symmetry forbids.", "The remaining notes are on the crystal's structure and ground state.", "The magnetic orders were compared without spin–orbit coupling, which is strong on Rh, and can change which is lowest.", "r²SCAN can give a metal moments that are too large, or that the real one lacks, and can choose the wrong order."], "caution": "The crystal's structure or ground state is in some doubt; see the notes after the results.", "structure": {"cell": {"a": 2.766, "c": 7.144}, "sites": [["Rh", "1a", 0, 0, 0], ["Cu", "2h", 0.5, 0.5, 0.238], ["Au", "1b", 0, 0, 0.5]], "relaxed_in": "r²SCAN", "starting_structure": "a calculated one from the Alexandria database"}, "values": {"sites": {"Au": {"isomer_shift_mm_per_s": null, "quadrupole_splitting_mm_per_s": 0.69, "Vzz_1e21_V_per_m2": 6.49, "asymmetry": 0, "Vzz_axis": "along c", "contact_hyperfine_field_T": null}}}, "ground_state": {"method": "r²SCAN", "program": "dft", "energy_above_hull_meV_per_atom": 74, "magnetic_order": "antiferromagnetic", "kind_of_order_is_decided_in_this_method": false}, "notes_on_the_results": {"notes": ["The parameters are for atoms at rest. Velocities are for the γ ray of 77.3 keV. The splitting has the sign of eQVzz, for the ground level's tabulated quadrupole moment Q of +547 mb (Stone, IAEA, INDC(NDS)-0833, 2021).", "At Au the isomer shift comes out as +1.28 mm/s.", "At Au the calculation gives a contact hyperfine field of zero.", "By Löwdin's projections in the DFT code, Au's d orbitals hold 9.75 electrons, and dxy + dx²−y² − (dxz + dyz)/2 − dz² is −0.02, with z along the axis of Vzz. These counts move charge from anions to cations, so they compare only between sites with like neighbours, and to about 0.03 electron. A positive imbalance makes Vzz more positive, but uneven p orbitals, which aren't counted, often outweigh it.", "The isomer shift is against a source in Pt, from the density at the nucleus by a straight line that is fitted to the measured shifts of 12 sites. It misses those by nearly a fifth of their range, so the shift isn't given as a value.", "The remaining notes are on the crystal's structure and ground state.", "The magnetic order is undecided, since the lowest states are too close to rank with confidence."]}, "run_times": {"this_property": ["r²SCAN single point with electric field gradients (8 atoms, 3,528 k-points, spin-polarised): 51 s on 16 vCPUs (Intel Xeon).", "r²SCAN single point with electric field gradients on a coarser k-mesh as a check (8 atoms, 1,734 k-points, spin-polarised): 1.7 min on 4 vCPUs (Intel Xeon).", "r²SCAN single point (8 atoms, 2,312 k-points, spin-polarised): 24 s on 16 vCPUs (AMD EPYC).", "Together these used 27 vCPU-minutes."]}}